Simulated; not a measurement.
{"formula": "NaBaP3O9", "space_group": "P2_12_12_1", "property": "point defect", "of": {"defect": "O vacancy", "site": ["O", "4a", 0.1845, 0.6931, 0.1271]}, "method": {"name": "HSE06 supercell at one k-point, with the atoms held where r²SCAN left them after a search in PBEsol, and corrected for its size", "program": "VASP 6.6.1, with our DFT code for the band gap and the permittivities, and pydefect 0.10.1 for the correction", "known_error": "Seven anion vacancies' levels were 0.5 eV from measured ones on average."}, "notes": ["The remaining notes are on the crystal's structure and ground state.", "The gap in r²SCAN is typically 20 to 30% too narrow, by our tests."], "caution": "Some of these results are doubtful; see the notes after them.", "values": {"host_band_gap_eV": 7.45, "stable_charges": [2, 0], "further_charges_may_be_stable": true, "transition_levels": [{"charges": "+2/0", "above_valence_band_eV": 2.66, "below_conduction_band_eV": 4.8}]}, "structure": {"cell": {"a": 5.773, "b": 11.09, "c": 12.32}, "sites": [["Na", "4a", 0.102, 0.0245, 0.3647], ["Ba", "4a", 0.0965, 0.3925, 0.4176], ["P", "4a", 0.09, 0.2996, 0.6854], ["P", "4a", 0.1022, 0.6512, 0.6438], ["P", "4a", 0.115, 0.9121, 0.6292], ["O", "4a", 0.0106, 0.0611, 0.9275], ["O", "4a", 0.0218, 0.999, 0.5481], ["O", "4a", 0.0846, 0.1805, 0.7593], ["O", "4a", 0.0816, 0.4028, 0.7766], ["O", "4a", 0.1062, 0.7785, 0.58], ["O", "4a", 0.1224, 0.8038, 0.8846], ["O", "4a", 0.1576, 0.062, 0.1807], ["O", "4a", 0.169, 0.3741, 0.1943], ["O", "4a", 0.1845, 0.6931, 0.1271]], "relaxed_in": "r²SCAN", "starting_structure": "a measured one from the Crystallography Open Database"}, "ground_state": {"method": "r²SCAN", "program": "our DFT code", "energy_above_hull_meV_per_atom": 0, "magnetic_order": "none"}, "notes_on_the_results": {"notes": ["Charges from +2 to 0 were calculated, in a supercell of 112 atoms whose images lie 11.5 Å apart. There, at one mean-value k-point, away from Γ, VASP relaxed eight defect structures with PBEsol, and then, with r²SCAN, the best at each charge that the defect held. A relaxation stops, often at its first step in the second functional, once it is predicted to gain under 4 meV more in the first or 8 meV in the second, and that gain is counted. One that runs out of steps may have up to 50 meV left. The size correction (after Kumagai and Oba) uses a static permittivity of 5.9 to 6.4 by axis. Of three sites it is on the one that is lowest at a charge of +2, by 1.02 and 3.76 eV in PBEsol. Its other charges were started only there, and on another site its levels may differ. Of the nine sites that O has, only three were calculated.", "VASP then ran HSE06 on three of the defect's structures and on the perfect cell, with the atoms held. Those are the states that were stable in r²SCAN or might become so, and the hybrid hasn't tested any other charge. The valence-band top is the perfect cell's highest level, moved by r²SCAN's step from its k-point to the true top, and the gap of 7.5 eV is HSE06's by our DFT code.", "As the Fermi level rises through the gap, the defect's charge goes from +2 to 0. (+2/0) lies 2.66 eV above the valence-band top and 4.80 eV below the conduction-band bottom. It takes more than one electron at once (negative U), and there the charge +1 lies 0.58 eV higher. No negative state was found to be stable in the gap.", "Counting from the valence-band top, the study from r²SCAN's energies, in the same gap, has (+2/0) at 2.61 eV.", "At a charge of +2, one O atom nearby moves 3.0 Å, into the empty site (so that the vacancy is then on that atom's site), and then has 1 P at 1.47 Å. At a charge of 0, its nearest P (at first 1.49 Å away) moves about 0.2 Å inwards.", "No run was made at a negative charge, since the search stops where PBEsol shows no level of the defect's own for more electrons, so such a state isn't ruled out.", "At a charge of +2 the vacancy has moved from the site that is named to a neighbouring one, which may be of another kind. Only the nearest neighbours are listed, so longer bonds may be left out.", "HSE06 often makes so wide a gap too narrow, by a few tenths of an eV or, in the widest, by over 2 eV, so levels may lie further from one edge or both than is given, and one just inside the true gap may be missed."]}, "run_times": {"this_property": ["Our DFT code, r²SCAN single point (56 atoms, 12 k-points): 51 s on 4 vCPUs (AMD EPYC).", "Our DFT code, HSE06 single point with band energies (56 atoms, 8 k-points, bands at 2 k-points): 4.3 min on 32 vCPUs (AMD EPYC).", "Our DFT code, r²SCAN single point with band energies (56 atoms, 45 k-points, bands at 4 k-points): 24 s on 16 vCPUs (AMD EPYC).", "Our DFT code, r²SCAN DFPT Γ-point phonons, permittivity and Born charges with their ground state (56 atoms, 12 k-points, further k-points of its own for the field's response): 4.7 min on 16 vCPUs (AMD EPYC).", "pydefect, finite-size charge corrections, 10 runs: 2 to 4 s each on 4 vCPUs (AMD EPYC), summing to 28 s.", "Its runs, timed or not, include those on the perfect crystal, and the semilocal search for the defect's structures."]}}